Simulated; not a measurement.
{"formula": "CsBiO3", "space_group": "R-3", "property": "electric field gradients and quadrupole couplings", "method": {"name": "r²SCAN", "program": "dft", "known_error": "In our tests on 74 crystals, 83 quadrupole couplings of various elements lay typically 10% from the measured ones, and within 25% four times in five, though small ones can be far off."}, "notes": ["The gradients are for atoms at rest. Vzz is the tensor's principal value of largest size. A coupling is the size of eQVzz/h, for the isotope's tabulated quadrupole moment Q (Stone, IAEA, INDC(NDS)-0833, 2021, and for Bi arXiv:2503.19488). The gradients are calculated with harder PAW data than usual, which can change the gradients at elements other than Bi by about a tenth.", "Spin–orbit coupling is left out, which can move the gradients at and beside Bi. In our tests it moved some heavy elements' by next to nothing, and Bi's in Bi₂Se₃ by over half.", "The remaining notes are on the crystal's structure and ground state.", "The gap in r²SCAN is typically 20 to 30% too narrow, by our tests."], "caution": "Some of these results are doubtful; see the notes after them.", "structure": {"cell": {"a": 5.794, "c": 20.893}, "sites": [["Cs", "6c", 0, 0, 0.1332], ["Bi", "6c", 0, 0, 0.335], ["O", "18f", 0.0036, 0.419, 0.9408]], "relaxed_in": "r²SCAN", "starting_structure": "a calculated one from the Open Quantum Materials Database"}, "values": {"sites": {"Cs": {"Vzz_1e21_V_per_m2": -4.52, "asymmetry": 0.0, "isotope": "133Cs", "quadrupole_coupling_size_MHz": 0.375, "highest_NQR_line_MHz": 0.08}, "Bi": {"Vzz_1e21_V_per_m2": 2.66, "asymmetry": 0.0, "Vzz_axis": "along c", "isotope": "209Bi", "quadrupole_coupling_size_MHz": 27.1, "highest_NQR_line_MHz": 4.52}, "O": {"Vzz_1e21_V_per_m2": 10.0, "asymmetry": 0.97, "isotope": "17O", "quadrupole_coupling_size_MHz": 6.2, "highest_NQR_line_MHz": 1.65}}}, "ground_state": {"method": "r²SCAN", "program": "dft", "energy_above_hull_meV_per_atom": 0, "magnetic_order": "none"}, "notes_on_the_results": {"notes": ["By Löwdin's projections, Bi's p orbital along the axis of Vzz holds 0.55 electrons, and the two across it 0.57 each on average. These counts move charge from anions to cations, so they compare only between sites with like neighbours, and to about 0.03 electron. In our tests an imbalance of under 0.2 electron followed the gradient poorly.", "Where the asymmetry is near 1, Vzz's sign and axis say little."]}, "run_times": {"this_property": ["r²SCAN single point with electric field gradients (10 atoms, 196 k-points, 800 eV cutoff): 66 s on 4 vCPUs (Intel Xeon).", "r²SCAN single point (10 atoms, 196 k-points): 11 s on 4 vCPUs (Intel Xeon).", "Together these used 5.1 vCPU-minutes."]}}